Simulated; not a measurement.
{"formula": "SrHfTe3", "space_group": "C2/m", "property": "refractive index and optical absorption", "method": {"name": "r²SCAN+rVV10 by independent particles, moved to HSE06's gap, without excitons, local fields, phonons or spin–orbit coupling", "program": "dft", "known_error": "In our tests on 54 crystals with direct gaps over 1.2 eV, it missed the refractive index measured below the gap by 3% on average, while Abbe numbers were about a quarter too high, and absorption near the edge was often only half the measured."}, "notes": ["If p, d or f levels of Te form a band edge, spin–orbit coupling mixes them, which can brighten a weak or forbidden transition, though not one that parity forbids.", "The onsets share the error of HSE06's gap. In our tests on 150 semiconductors to which it gave 1 to 4 eV, HSE06 missed the measured gap by 0.3 eV on average, and was up to about 1 eV too narrow in ionic ones.", "Coordinates of k are in the reciprocal axes of the conventional cell.", "The remaining notes are on the crystal's structure and ground state.", "Without spin–orbit coupling, a narrow gap in r²SCAN+rVV10 of a compound of Sb, Te, Hg or Tl can be too wide as well as too narrow.", "With spin–orbit coupling a gap in r²SCAN+rVV10 is usually too narrow, so it needn't be nearer the real one than the gap without."], "caution": "Some of these results are doubtful; see the notes after them.", "values": {"refractive_index_at_long_wavelengths": 2.86, "electronic_permittivity": 8.18, "refractive_index_at_589_nm": 4.17, "refractive_index_at_589_nm_by_polarisation": {"nearly perpendicular to the ab plane": 3.39, "along b": 4.36, "at 4° from a": 4.67}, "birefringence_at_long_wavelengths": 0.27, "birefringence_at_589_nm": 1.279, "abbe_number": null, "onset_of_direct_absorption_at_1_per_μm_eV": 1.96, "onset_above_band_gap_eV": 0.63, "onset_of_direct_absorption_at_10_per_μm_eV": 2.11, "direct_absorption_at_589_nm_per_μm": 9.8, "efficiency_of_an_ideal_solar_cell_0.5_μm_thick_by_direct_absorption_percent": 14.7}, "structure": {"cell": {"a": 7.534, "b": 12.743, "c": 8.12, "beta": 111.05}, "sites": [["Sr", "2a", 0, 0, 0], ["Sr", "2d", 0, 0.5, 0.5], ["Hf", "4g", 0, 0.3341, 0], ["Te", "4i", 0.2754, 0, 0.7741], ["Te", "8j", 0.2232, 0.3124, 0.7745]], "relaxed_in": "r²SCAN+rVV10", "starting_structure": "a calculated one from the Alexandria database"}, "ground_state": {"method": "r²SCAN+rVV10", "program": "dft", "energy_above_hull_meV_per_atom": 97, "magnetic_order": "none"}, "notes_on_the_results": {"notes": ["Every transition is moved up by 0.37 eV, which makes the least direct gap 1.82 eV, as in HSE06. The band gap in HSE06 is 1.32 eV, and without phonons nothing is absorbed between the two.", "The transition across r²SCAN+rVV10's least direct gap, at the zone-boundary point k = (0, 1, 0), is forbidden or nearly so: its Kane energy 2|p|²/m is under 0.01 eV. The first transition at that point whose mean Kane energy is 1 eV or more lies 0.44 eV higher.", "The polarisations' onsets lie close together: their spread, from where one reaches 1 per μm to where all do, is 0.08 eV.", "Up to 9 eV, the mean ε₂, smoothed by 0.1 eV, has peaks of 11 at 2.4 eV, 8.4 at 5.0 eV and 7.5 at 7.0 eV.", "Light of 589 nm lies above the direct gap, so the index there is the real part of a complex one, which we haven't tested and which can change fast with the wavelength. The mean index doesn't rise from 656 nm to 486, where it is 3.61 and 3.12, so it has no Abbe number.", "Sunlight (AM1.5G) offers 35.4 mA/cm² above the band gap of 1.32 eV, of which a film 500 nm thick on a mirror, with no reflection at its front, absorbs 15.9 by direct transitions. With only the radiative loss of a perfect absorber with that gap, a film's efficiency would be 14.7%. With so indirect a gap a real film also absorbs with a phonon's help, as silicon does, and could be far more efficient.", "Spin–orbit coupling, which is left out, narrows the least direct gap by 0.18 eV, and may move the onsets by as much. The absorption at 589 nm could then be much stronger. A solar cell's efficiency could be far from this one.", "The remaining notes are on the crystal's structure and ground state.", "Another structure of this formula, one built by analogy with a form of SrHfS₃, in space group Pnma, lies 22 meV per atom below the crystal."]}, "run_times": {"this_property": ["HSE06 single point with band energies (10 atoms, 45 k-points, bands at 9 k-points): 45 s on 16 vCPUs (Intel Xeon).", "r²SCAN+rVV10 single point with independent-particle optics (10 atoms, 60 k-points, 30-point k-mesh for the optics, 166 bands, k·p interpolation between the k-points): 3.3 min on 4 vCPUs (Intel Xeon).", "r²SCAN+rVV10 single point with independent-particle optics (10 atoms, 60 k-points, 1 k-point for the optics, 38 empty bands): 78 s on 4 vCPUs (Intel Xeon).", "Together these used 30 vCPU-minutes."]}}